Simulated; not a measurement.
{"material": "amorphous Sr₀.₇Nb₀.₃O₁.₄₅ on GaN", "family": "amorphous insulators on GaN and silicon carbide", "design": {"channel": "GaN", "host": "Sr", "guest": "Nb", "share": 0.3, "nitrogen": 0}, "what": "one periodic stack of amorphous Sr₀.₇Nb₀.₃O₁.₄₅ and GaN(0001), with two interfaces", "formula": "Ga120Nb12Sr28H18N120O67", "method": "Quenched from the melt with the learned potential PET-MAD, and partly relaxed in r²SCAN with the channel's inner planes held. The barriers use this stack's line-up, HSE06 edges for the channel, and dielectric-dependent PBE0 edges for the vibrating glass. The channel is two mirrored halves, whose backs are capped with hydrogen and face each other across a gap.", "check_against_measurements": {"summary": "Barriers for holes were compared with 18 photoemission values from three groups, mostly of simple oxides on GaN. A change of insulator within one group's values was 0.63 eV off, against 1.03 eV for predicting no change, but among the metal oxides alone it was hardly better than predicting no change. Barriers for electrons failed the same check (1.6 eV off, no better than no change), and oxynitrides, the interface's own dipole and the other properties are unchecked.", "properties": {"barrier for holes": {"bar": "missed, with an error in a change of 0.63 eV, where 0.5 was allowed and predicting no change gives 1.03", "least_change_taken_as_resolved": "0.65 eV"}}, "failed": {"barrier for electrons": "an error in a change of 1.63 eV, against a bar of 0.50 and 1.60 for predicting no change"}}, "known_limit": "Against 12 measured cases on GaN and SiC, ten of this method's conduction edges were within about 0.8 eV, as often high as low. MgO's was about 3 eV too low, and that of an oxide of Al and Ti 1.5 eV too high. So a change in the barrier for electrons between insulators was no better than predicting none.", "caveats": ["By our own rule, a cell is partly crystallised if its cations' strongest Bragg peak is over half a perfect crystal's. Glassy ones have 0.15 to 0.4 of it, and some lie between.", "The hybrid's gaps of these glasses can miss those of real films by about 2 eV either way. Silica's is 9.9 eV against a measured 8.9 (Afanas'ev and Stesmans, 2000), and MgO's barriers on GaN are 2.3 eV for holes and 0.1 for electrons, against a measured 1.2 and 2.8 (Supardan and colleagues, 2019)."], "quench_ps": 13.8, "partly_crystallised": false, "strongest_bragg_peak_of_the_cations": 0.205, "barriers_ev": {"electrons": 0.867, "holes": 1.448}, "r2scan_gap_at_one_k_point_ev": 2.11, "largest_force_left_ev_angstrom": 0.029, "structure_from_learned_potential": {"lattice_angstrom": [[9.567, 5.524, 0.0], [-9.567, 5.524, 0.0], [0.0, 0.0, 49.44]], "sites_fractional": [["Ga", 0.9783, 0.4827, 0.5646], ["Ga", 0.1649, 0.8378, 0.569], ["Ga", 0.0015, 0.0003, 0.5684], ["Ga", 0.1543, 0.3256, 0.5679], ["Ga", 0.3227, 0.6587, 0.571], ["Ga", 0.3283, 0.1662, 0.5681], ["Ga", 0.5058, 0.5, 0.5702], ["Ga", 0.6634, 0.8381, 0.5712], ["Ga", 0.5005, 0.0072, 0.5686], ["Ga", 0.683, 0.3326, 0.5647], ["Ga", 0.8372, 0.6665, 0.5679], ["Ga", 0.8337, 0.187, 0.5649], ["N", 0.1548, 0.661, 0.5574], ["N", 0.3306, 0.0003, 0.5551], ["N", 0.165, 0.1661, 0.5541], ["N", 0.3321, 0.4956, 0.557], ["N", 0.4916, 0.8305, 0.5571], ["N", 0.5054, 0.3303, 0.5568], ["N", 0.6685, 0.6723, 0.5565], ["N", 0.8333, 0.0092, 0.5575], ["N", 0.661, 0.1607, 0.5513], ["N", 0.8294, 0.5047, 0.551], ["N", 0.9999, 0.8352, 0.5544], ["N", 0.0032, 0.3363, 0.5509], ["Ga", 0.1657, 0.6664, 0.5162], ["Ga", 0.3332, 0.0001, 0.5155], ["Ga", 0.1663, 0.1665, 0.515], ["Ga", 0.3333, 0.4996, 0.5165], ["Ga", 0.499, 0.8328, 0.5166], ["Ga", 0.5005, 0.3331, 0.5159], ["Ga", 0.6669, 0.6676, 0.5163], ["Ga", 0.8331, 0.0007, 0.5162], ["Ga", 0.6654, 0.1653, 0.5133], ["Ga", 0.833, 0.5012, 0.5131], ["Ga", 0.0002, 0.8334, 0.5153], ["Ga", 0.001, 0.3335, 0.513], ["N", 0.0, 0.5, 0.502], ["N", 0.1667, 0.8333, 0.502], ["N", 0.0, 0.0, 0.502], ["N", 0.1667, 0.3333, 0.502], ["N", 0.3333, 0.6667, 0.502], ["N", 0.3333, 0.1667, 0.502], ["N", 0.5, 0.5, 0.502], ["N", 0.6667, 0.8333, 0.502], ["N", 0.5, 0.0, 0.502], ["N", 0.6667, 0.3333, 0.502], ["N", 0.8333, 0.6667, 0.502], ["N", 0.8333, 0.1667, 0.502], ["Ga", 0.0, 0.5, 0.4624], ["Ga", 0.1667, 0.8333, 0.4624], ["Ga", 0.0, 0.0, 0.4624], ["Ga", 0.1667, 0.3333, 0.4624], ["Ga", 0.3333, 0.6667, 0.4624], ["Ga", 0.3333, 0.1667, 0.4624], ["Ga", 0.5, 0.5, 0.4624], ["Ga", 0.6667, 0.8333, 0.4624], ["Ga", 0.5, 0.0, 0.4624], ["Ga", 0.6667, 0.3333, 0.4624], ["Ga", 0.8333, 0.6667, 0.4624], ["Ga", 0.8333, 0.1667, 0.4624], ["N", 0.1667, 0.6667, 0.4495], ["N", 0.3333, 1.0, 0.4495], ["N", 0.1667, 0.1667, 0.4495], ["N", 0.3333, 0.5, 0.4495], ["N", 0.5, 0.8333, 0.4495], ["N", 0.5, 0.3333, 0.4495], ["N", 0.6667, 0.6667, 0.4495], ["N", 0.8333, 1.0, 0.4495], ["N", 0.6667, 0.1667, 0.4495], ["N", 0.8333, 0.5, 0.4495], ["N", 0.0, 0.8333, 0.4495], ["N", 1.0, 0.3333, 0.4495], ["Ga", 0.1667, 0.6667, 0.4099], ["Ga", 0.3333, 1.0, 0.4099], ["Ga", 0.1667, 0.1667, 0.4099], ["Ga", 0.3333, 0.5, 0.4099], ["Ga", 0.5, 0.8333, 0.4099], ["Ga", 0.5, 0.3333, 0.4099], ["Ga", 0.6667, 0.6667, 0.4099], ["Ga", 0.8333, 1.0, 0.4099], ["Ga", 0.6667, 0.1667, 0.4099], ["Ga", 0.8333, 0.5, 0.4099], ["Ga", 0.0, 0.8333, 0.4099], ["Ga", 1.0, 0.3333, 0.4099], ["N", 0.0, 0.5, 0.397], ["N", 0.1667, 0.8333, 0.397], ["N", 0.0, 0.0, 0.397], ["N", 0.1667, 0.3333, 0.397], ["N", 0.3333, 0.6667, 0.397], ["N", 0.3333, 0.1667, 0.397], ["N", 0.5, 0.5, 0.397], ["N", 0.6667, 0.8333, 0.397], ["N", 0.5, 0.0, 0.397], ["N", 0.6667, 0.3333, 0.397], ["N", 0.8333, 0.6667, 0.397], ["N", 0.8333, 0.1667, 0.397], ["Ga", 0.0, 0.5, 0.3574], ["Ga", 0.1667, 0.8333, 0.3574], ["Ga", 0.0, 0.0, 0.3574], ["Ga", 0.1667, 0.3333, 0.3574], ["Ga", 0.3333, 0.6667, 0.3574], ["Ga", 0.3333, 0.1667, 0.3574], ["Ga", 0.5, 0.5, 0.3574], ["Ga", 0.6667, 0.8333, 0.3574], ["Ga", 0.5, 0.0, 0.3574], ["Ga", 0.6667, 0.3333, 0.3574], ["Ga", 0.8333, 0.6667, 0.3574], ["Ga", 0.8333, 0.1667, 0.3574], ["N", 0.1667, 0.6667, 0.3444], ["N", 0.3333, 1.0, 0.3444], ["N", 0.1667, 0.1667, 0.3444], ["N", 0.3333, 0.5, 0.3444], ["N", 0.5, 0.8333, 0.3444], ["N", 0.5, 0.3333, 0.3444], ["N", 0.6667, 0.6667, 0.3444], ["N", 0.8333, 1.0, 0.3444], ["N", 0.6667, 0.1667, 0.3444], ["N", 0.8333, 0.5, 0.3444], ["N", 0.0, 0.8333, 0.3444], ["N", 1.0, 0.3333, 0.3444], ["H", 0.3333, 1.0, 0.3238], ["H", 0.1667, 0.1667, 0.3238], ["H", 0.3333, 0.5, 0.3238], ["H", 0.5, 0.8333, 0.3238], ["H", 0.6667, 0.6667, 0.3238], ["H", 0.6667, 0.1667, 0.3238], ["H", 0.8333, 0.5, 0.3238], ["H", 0.0, 0.8333, 0.3238], ["H", 1.0, 0.3333, 0.3238], ["Ga", 0.9904, 0.4954, 0.9972], ["Ga", 0.1686, 0.8429, 0.9999], ["Ga", 0.0154, 0.018, 0.9999], ["Ga", 0.1599, 0.3104, 0.0002], ["Ga", 0.3151, 0.6566, 0.9946], ["Ga", 0.353, 0.1646, 0.0031], ["Ga", 0.4978, 0.5027, 0.0001], ["Ga", 0.659, 0.829, 0.998], ["Ga", 0.5009, 0.0139, 0.0012], ["Ga", 0.6515, 0.3209, 0.0033], ["Ga", 0.8325, 0.6718, 0.0012], ["Ga", 0.8346, 0.1645, 0.9973], ["N", 0.1565, 0.6655, 0.0112], ["N", 0.3341, 0.9953, 0.0161], ["N", 0.1847, 0.1652, 0.0155], ["N", 0.3244, 0.4939, 0.0103], ["N", 0.4906, 0.8332, 0.0095], ["N", 0.4998, 0.342, 0.0152], ["N", 0.6629, 0.6677, 0.0134], ["N", 0.8342, 0.9977, 0.011], ["N", 0.6746, 0.1669, 0.0142], ["N", 0.8239, 0.4962, 0.012], ["N", 0.9992, 0.8401, 0.0127], ["N", 0.0013, 0.3309, 0.0113], ["Ga", 0.1657, 0.6665, 0.0511], ["Ga", 0.333, 0.9988, 0.0543], ["Ga", 0.1685, 0.1664, 0.0539], ["Ga", 0.3318, 0.4996, 0.0512], ["Ga", 0.4979, 0.8326, 0.0508], ["Ga", 0.4997, 0.3351, 0.0539], ["Ga", 0.6662, 0.6671, 0.0525], ["Ga", 0.833, 0.9993, 0.0513], ["Ga", 0.6683, 0.166, 0.0533], ["Ga", 0.8331, 0.4999, 0.0521], ["Ga", 0.0006, 0.835, 0.0523], ["Ga", 0.9997, 0.3332, 0.0515], ["N", 0.0, 0.5, 0.0655], ["N", 0.1667, 0.8333, 0.0655], ["N", 0.0, 0.0, 0.0655], ["N", 0.1667, 0.3333, 0.0655], ["N", 0.3333, 0.6667, 0.0655], ["N", 0.3333, 0.1667, 0.0655], ["N", 0.5, 0.5, 0.0655], ["N", 0.6667, 0.8333, 0.0655], ["N", 0.5, 0.0, 0.0655], ["N", 0.6667, 0.3333, 0.0655], ["N", 0.8333, 0.6667, 0.0655], ["N", 0.8333, 0.1667, 0.0655], ["Ga", 0.0, 0.5, 0.1051], ["Ga", 0.1667, 0.8333, 0.1051], ["Ga", 0.0, 0.0, 0.1051], ["Ga", 0.1667, 0.3333, 0.1051], ["Ga", 0.3333, 0.6667, 0.1051], ["Ga", 0.3333, 0.1667, 0.1051], ["Ga", 0.5, 0.5, 0.1051], ["Ga", 0.6667, 0.8333, 0.1051], ["Ga", 0.5, 0.0, 0.1051], ["Ga", 0.6667, 0.3333, 0.1051], ["Ga", 0.8333, 0.6667, 0.1051], ["Ga", 0.8333, 0.1667, 0.1051], ["N", 0.1667, 0.6667, 0.118], ["N", 0.3333, 1.0, 0.118], ["N", 0.1667, 0.1667, 0.118], ["N", 0.3333, 0.5, 0.118], ["N", 0.5, 0.8333, 0.118], ["N", 0.5, 0.3333, 0.118], ["N", 0.6667, 0.6667, 0.118], ["N", 0.8333, 1.0, 0.118], ["N", 0.6667, 0.1667, 0.118], ["N", 0.8333, 0.5, 0.118], ["N", 0.0, 0.8333, 0.118], ["N", 1.0, 0.3333, 0.118], ["Ga", 0.1667, 0.6667, 0.1576], ["Ga", 0.3333, 1.0, 0.1576], ["Ga", 0.1667, 0.1667, 0.1576], ["Ga", 0.3333, 0.5, 0.1576], ["Ga", 0.5, 0.8333, 0.1576], ["Ga", 0.5, 0.3333, 0.1576], ["Ga", 0.6667, 0.6667, 0.1576], ["Ga", 0.8333, 1.0, 0.1576], ["Ga", 0.6667, 0.1667, 0.1576], ["Ga", 0.8333, 0.5, 0.1576], ["Ga", 0.0, 0.8333, 0.1576], ["Ga", 1.0, 0.3333, 0.1576], ["N", 0.0, 0.5, 0.1705], ["N", 0.1667, 0.8333, 0.1705], ["N", 0.0, 0.0, 0.1705], ["N", 0.1667, 0.3333, 0.1705], ["N", 0.3333, 0.6667, 0.1705], ["N", 0.3333, 0.1667, 0.1705], ["N", 0.5, 0.5, 0.1705], ["N", 0.6667, 0.8333, 0.1705], ["N", 0.5, 0.0, 0.1705], ["N", 0.6667, 0.3333, 0.1705], ["N", 0.8333, 0.6667, 0.1705], ["N", 0.8333, 0.1667, 0.1705], ["Ga", 0.0, 0.5, 0.2101], ["Ga", 0.1667, 0.8333, 0.2101], ["Ga", 0.0, 0.0, 0.2101], ["Ga", 0.1667, 0.3333, 0.2101], ["Ga", 0.3333, 0.6667, 0.2101], ["Ga", 0.3333, 0.1667, 0.2101], ["Ga", 0.5, 0.5, 0.2101], ["Ga", 0.6667, 0.8333, 0.2101], ["Ga", 0.5, 0.0, 0.2101], ["Ga", 0.6667, 0.3333, 0.2101], ["Ga", 0.8333, 0.6667, 0.2101], ["Ga", 0.8333, 0.1667, 0.2101], ["N", 0.1667, 0.6667, 0.2231], ["N", 0.3333, 1.0, 0.2231], ["N", 0.1667, 0.1667, 0.2231], ["N", 0.3333, 0.5, 0.2231], ["N", 0.5, 0.8333, 0.2231], ["N", 0.5, 0.3333, 0.2231], ["N", 0.6667, 0.6667, 0.2231], ["N", 0.8333, 1.0, 0.2231], ["N", 0.6667, 0.1667, 0.2231], ["N", 0.8333, 0.5, 0.2231], ["N", 0.0, 0.8333, 0.2231], ["N", 1.0, 0.3333, 0.2231], ["H", 0.3333, 1.0, 0.2437], ["H", 0.1667, 0.1667, 0.2437], ["H", 0.3333, 0.5, 0.2437], ["H", 0.5, 0.8333, 0.2437], ["H", 0.6667, 0.6667, 0.2437], ["H", 0.6667, 0.1667, 0.2437], ["H", 0.8333, 0.5, 0.2437], ["H", 0.0, 0.8333, 0.2437], ["H", 1.0, 0.3333, 0.2437], ["O", 0.0102, 0.8849, 0.9194], ["Sr", 0.8936, 0.0917, 0.6236], ["O", 0.283, 0.8608, 0.9068], ["Sr", 0.4469, 0.7382, 0.9259], ["O", 0.3007, 0.1654, 0.6059], ["O", 0.5033, 0.1583, 0.9052], ["O", 0.3456, 0.5187, 0.674], ["Nb", 0.1291, 0.4486, 0.7447], ["O", 0.5167, 0.4855, 0.607], ["Sr", 0.066, 0.7081, 0.9387], ["O", 0.7893, 0.9174, 0.664], ["O", 0.0558, 0.1091, 0.8038], ["O", 0.0065, 0.084, 0.7073], ["O", 0.0876, 0.2944, 0.6026], ["Sr", 0.5314, 0.2592, 0.6252], ["O", 0.6694, 0.3386, 0.8307], ["O", 0.9529, 0.306, 0.8138], ["O", 0.705, 0.4924, 0.923], ["Sr", 0.2082, 0.3879, 0.8023], ["Sr", 0.2318, 0.2834, 0.697], ["O", 0.0776, 0.1629, 0.9694], ["O", 0.9239, 0.8261, 0.8568], ["O", 0.9032, 0.0335, 0.8902], ["Nb", 0.1736, 0.0092, 0.6301], ["O", 0.1858, 0.867, 0.6074], ["O", 0.4125, 0.5947, 0.8828], ["Nb", 0.4264, 0.9916, 0.8854], ["O", 0.0125, 0.984, 0.6054], ["Sr", 0.386, 0.9996, 0.6983], ["Sr", 0.7195, 0.2816, 0.9396], ["O", 0.0262, 0.8497, 0.656], ["O", 0.5023, 0.1738, 0.9764], ["O", 0.4399, 0.2733, 0.7105], ["O", 0.8154, 0.1559, 0.9605], ["O", 0.0177, 0.2629, 0.7622], ["O", 0.8678, 0.3294, 0.8992], ["Sr", 0.72, 0.6786, 0.6295], ["Sr", 0.8414, 0.2071, 0.7211], ["Nb", 0.6298, 0.9031, 0.7607], ["O", 0.2849, 0.416, 0.7457], ["O", 0.642, 0.7969, 0.9616], ["Sr", 0.9834, 0.6577, 0.7113], ["O", 0.4041, 0.7906, 0.6796], ["Nb", 0.617, 0.3673, 0.6947], ["O", 0.1023, 0.1126, 0.655], ["O", 0.2396, 0.6514, 0.7257], ["O", 0.0135, 0.7567, 0.7808], ["Sr", 0.8495, 0.9768, 0.9403], ["Sr", 0.5236, 0.4758, 0.7525], ["O", 0.7151, 0.5046, 0.7198], ["Sr", 0.8587, 0.7911, 0.8081], ["Sr", 0.9328, 0.2323, 0.8629], ["O", 0.1923, 0.9108, 0.9657], ["Nb", 0.955, 0.9456, 0.6796], ["O", 0.6689, 0.8531, 0.6084], ["O", 0.5538, 0.93, 0.8873], ["O", 0.4133, 0.35, 0.803], ["O", 0.1026, 0.61, 0.6709], ["Sr", 0.4628, 0.8585, 0.6287], ["O", 0.4829, 0.8879, 0.7821], ["O", 0.6319, 0.9681, 0.7257], ["Nb", 0.8972, 0.1337, 0.796], ["O", 0.8418, 0.7004, 0.9635], ["Sr", 0.2377, 0.7929, 0.765], ["O", 0.252, 0.3263, 0.9119], ["Sr", 0.272, 0.0996, 0.9335], ["O", 0.5349, 0.0641, 0.6039], ["O", 0.1857, 0.8991, 0.7265], ["O", 0.8309, 0.3352, 0.5903], ["Sr", 0.0541, 0.6326, 0.6245], ["O", 0.7794, 0.0338, 0.8269], ["Nb", 0.5899, 0.4482, 0.8199], ["O", 0.5781, 0.7215, 0.7488], ["O", 0.8635, 0.6334, 0.6029], ["O", 0.647, 0.6179, 0.8368], ["O", 0.95, 0.451, 0.74], ["O", 0.6231, 0.449, 0.6614], ["Sr", 0.6848, 0.3782, 0.8805], ["O", 0.5192, 0.4995, 0.9625], ["Sr", 0.6081, 0.7682, 0.6996], ["Sr", 0.0623, 0.3584, 0.9391], ["O", 0.3313, 0.0572, 0.6527], ["O", 0.2675, 0.6191, 0.9587], ["O", 0.1911, 0.3363, 0.8527], ["O", 0.7373, 0.1198, 0.7746], ["O", 0.1629, 0.5518, 0.778], ["Sr", 0.2653, 0.1399, 0.8338], ["O", 0.8737, 0.8046, 0.706], ["O", 0.4031, 0.0224, 0.8484], ["O", 0.1078, 0.406, 0.7047], ["O", 0.9515, 0.4749, 0.9611], ["O", 0.1988, 0.0743, 0.8797], ["Sr", 0.6624, 0.8009, 0.8669], ["O", 0.8106, 0.9332, 0.7745], ["O", 0.6983, 0.5265, 0.7891], ["O", 0.4593, 0.3585, 0.8616], ["Nb", 0.6778, 0.621, 0.9418], ["Sr", 0.2979, 0.4331, 0.6258], ["Sr", 0.9087, 0.4902, 0.7857], ["O", 0.2933, 0.643, 0.6082], ["Nb", 0.3326, 0.4044, 0.8789], ["O", 0.675, 0.7315, 0.9134], ["Sr", 0.5919, 0.0832, 0.8154], ["Nb", 0.0112, 0.9486, 0.885], ["O", 0.6666, 0.2303, 0.6908], ["Sr", 0.0218, 0.9538, 0.7478], ["Nb", 0.2478, 0.6064, 0.6885]]}, "structure_after_r2scan": {"lattice_angstrom": [[9.567, 5.524, 0.0], [-9.567, 5.524, 0.0], [0.0, 0.0, 49.44]], "sites_fractional": [["Ga", 0.9799, 0.4836, 0.5653], ["Ga", 0.1668, 0.8376, 0.5689], ["Ga", 0.0035, 0.9998, 0.5682], ["Ga", 0.1538, 0.3243, 0.5677], ["Ga", 0.3236, 0.6591, 0.5708], ["Ga", 0.3302, 0.1663, 0.5675], ["Ga", 0.5064, 0.4995, 0.57], ["Ga", 0.6649, 0.838, 0.5711], ["Ga", 0.5022, 0.0073, 0.5683], ["Ga", 0.6845, 0.3333, 0.5642], ["Ga", 0.8385, 0.6664, 0.5679], ["Ga", 0.834, 0.1868, 0.5654], ["N", 0.1562, 0.6613, 0.5573], ["N", 0.3321, 0.0005, 0.5549], ["N", 0.1663, 0.1659, 0.554], ["N", 0.3323, 0.495, 0.5571], ["N", 0.4932, 0.8306, 0.557], ["N", 0.5068, 0.3308, 0.5565], ["N", 0.6695, 0.6719, 0.5565], ["N", 0.8352, 0.0095, 0.5577], ["N", 0.6626, 0.1612, 0.5512], ["N", 0.8316, 0.5053, 0.5511], ["N", 0.0015, 0.8349, 0.5544], ["N", 0.003, 0.3365, 0.5511], ["Ga", 0.1655, 0.6662, 0.5162], ["Ga", 0.3334, 0.0, 0.5154], ["Ga", 0.1664, 0.1665, 0.515], ["Ga", 0.3332, 0.4995, 0.5166], ["Ga", 0.4991, 0.8328, 0.5166], ["Ga", 0.5009, 0.3332, 0.5158], ["Ga", 0.6672, 0.6677, 0.5164], ["Ga", 0.8334, 0.001, 0.5164], ["Ga", 0.6657, 0.1653, 0.5132], ["Ga", 0.8335, 0.5014, 0.5131], ["Ga", 0.0004, 0.8333, 0.5153], ["Ga", 0.0009, 0.3337, 0.5132], ["N", 0.0, 0.5, 0.502], ["N", 0.1667, 0.8333, 0.502], ["N", 0.0, 0.0, 0.502], ["N", 0.1667, 0.3333, 0.502], ["N", 0.3333, 0.6667, 0.502], ["N", 0.3333, 0.1667, 0.502], ["N", 0.5, 0.5, 0.502], ["N", 0.6667, 0.8333, 0.502], ["N", 0.5, 0.0, 0.502], ["N", 0.6667, 0.3333, 0.502], ["N", 0.8333, 0.6667, 0.502], ["N", 0.8333, 0.1667, 0.502], ["Ga", 0.0, 0.5, 0.4624], ["Ga", 0.1667, 0.8333, 0.4624], ["Ga", 0.0, 0.0, 0.4624], ["Ga", 0.1667, 0.3333, 0.4624], ["Ga", 0.3333, 0.6667, 0.4624], ["Ga", 0.3333, 0.1667, 0.4624], ["Ga", 0.5, 0.5, 0.4624], ["Ga", 0.6667, 0.8333, 0.4624], ["Ga", 0.5, 0.0, 0.4624], ["Ga", 0.6667, 0.3333, 0.4624], ["Ga", 0.8333, 0.6667, 0.4624], ["Ga", 0.8333, 0.1667, 0.4624], ["N", 0.1667, 0.6667, 0.4495], ["N", 0.3333, 1.0, 0.4495], ["N", 0.1667, 0.1667, 0.4495], ["N", 0.3333, 0.5, 0.4495], ["N", 0.5, 0.8333, 0.4495], ["N", 0.5, 0.3333, 0.4495], ["N", 0.6667, 0.6667, 0.4495], ["N", 0.8333, 1.0, 0.4495], ["N", 0.6667, 0.1667, 0.4495], ["N", 0.8333, 0.5, 0.4495], ["N", 0.0, 0.8333, 0.4495], ["N", 1.0, 0.3333, 0.4495], ["Ga", 0.1667, 0.6667, 0.4099], ["Ga", 0.3333, 1.0, 0.4099], ["Ga", 0.1667, 0.1667, 0.4099], ["Ga", 0.3333, 0.5, 0.4099], ["Ga", 0.5, 0.8333, 0.4099], ["Ga", 0.5, 0.3333, 0.4099], ["Ga", 0.6667, 0.6667, 0.4099], ["Ga", 0.8333, 1.0, 0.4099], ["Ga", 0.6667, 0.1667, 0.4099], ["Ga", 0.8333, 0.5, 0.4099], ["Ga", 0.0, 0.8333, 0.4099], ["Ga", 1.0, 0.3333, 0.4099], ["N", 0.0, 0.5, 0.397], ["N", 0.1667, 0.8333, 0.397], ["N", 0.0, 0.0, 0.397], ["N", 0.1667, 0.3333, 0.397], ["N", 0.3333, 0.6667, 0.397], ["N", 0.3333, 0.1667, 0.397], ["N", 0.5, 0.5, 0.397], ["N", 0.6667, 0.8333, 0.397], ["N", 0.5, 0.0, 0.397], ["N", 0.6667, 0.3333, 0.397], ["N", 0.8333, 0.6667, 0.397], ["N", 0.8333, 0.1667, 0.397], ["Ga", 0.0, 0.5, 0.3574], ["Ga", 0.1667, 0.8333, 0.3574], ["Ga", 0.0, 0.0, 0.3574], ["Ga", 0.1667, 0.3333, 0.3574], ["Ga", 0.3333, 0.6667, 0.3574], ["Ga", 0.3333, 0.1667, 0.3574], ["Ga", 0.5, 0.5, 0.3574], ["Ga", 0.6667, 0.8333, 0.3574], ["Ga", 0.5, 0.0, 0.3574], ["Ga", 0.6667, 0.3333, 0.3574], ["Ga", 0.8333, 0.6667, 0.3574], ["Ga", 0.8333, 0.1667, 0.3574], ["N", 0.1667, 0.6667, 0.3444], ["N", 0.3333, 1.0, 0.3444], ["N", 0.1667, 0.1667, 0.3444], ["N", 0.3333, 0.5, 0.3444], ["N", 0.5, 0.8333, 0.3444], ["N", 0.5, 0.3333, 0.3444], ["N", 0.6667, 0.6667, 0.3444], ["N", 0.8333, 1.0, 0.3444], ["N", 0.6667, 0.1667, 0.3444], ["N", 0.8333, 0.5, 0.3444], ["N", 0.0, 0.8333, 0.3444], ["N", 1.0, 0.3333, 0.3444], ["H", 0.3333, 1.0, 0.3238], ["H", 0.1667, 0.1667, 0.3238], ["H", 0.3333, 0.5, 0.3238], ["H", 0.5, 0.8333, 0.3238], ["H", 0.6667, 0.6667, 0.3238], ["H", 0.6667, 0.1667, 0.3238], ["H", 0.8333, 0.5, 0.3238], ["H", 0.0, 0.8333, 0.3238], ["H", 1.0, 0.3333, 0.3238], ["Ga", 0.9928, 0.4939, 0.9974], ["Ga", 0.1718, 0.8435, 0.0], ["Ga", 0.0166, 0.0187, 0.0003], ["Ga", 0.1617, 0.3113, 0.0002], ["Ga", 0.3183, 0.6582, 0.9945], ["Ga", 0.3531, 0.1653, 0.0031], ["Ga", 0.5005, 0.5034, 0.9998], ["Ga", 0.6619, 0.8292, 0.9977], ["Ga", 0.5017, 0.0141, 0.0008], ["Ga", 0.6529, 0.3213, 0.0029], ["Ga", 0.8352, 0.672, 0.0012], ["Ga", 0.8358, 0.1632, 0.9974], ["N", 0.1589, 0.6655, 0.0112], ["N", 0.3365, 0.9972, 0.0162], ["N", 0.1855, 0.1659, 0.0157], ["N", 0.327, 0.4947, 0.0101], ["N", 0.4932, 0.834, 0.0092], ["N", 0.5012, 0.3419, 0.015], ["N", 0.6655, 0.6678, 0.0133], ["N", 0.8357, 0.9974, 0.0114], ["N", 0.6752, 0.1671, 0.014], ["N", 0.8262, 0.4961, 0.0118], ["N", 0.0021, 0.8411, 0.0125], ["N", 0.0024, 0.3297, 0.0116], ["Ga", 0.166, 0.6664, 0.051], ["Ga", 0.3333, 0.9991, 0.0543], ["Ga", 0.1687, 0.1667, 0.054], ["Ga", 0.3321, 0.4996, 0.0511], ["Ga", 0.4982, 0.8329, 0.0507], ["Ga", 0.4998, 0.3351, 0.0538], ["Ga", 0.6665, 0.6671, 0.0524], ["Ga", 0.833, 0.9992, 0.0515], ["Ga", 0.6683, 0.166, 0.0532], ["Ga", 0.8331, 0.4997, 0.052], ["Ga", 0.0009, 0.8352, 0.0522], ["Ga", 0.9998, 0.333, 0.0516], ["N", 0.0, 0.5, 0.0655], ["N", 0.1667, 0.8333, 0.0655], ["N", 0.0, 0.0, 0.0655], ["N", 0.1667, 0.3333, 0.0655], ["N", 0.3333, 0.6667, 0.0655], ["N", 0.3333, 0.1667, 0.0655], ["N", 0.5, 0.5, 0.0655], ["N", 0.6667, 0.8333, 0.0655], ["N", 0.5, 0.0, 0.0655], ["N", 0.6667, 0.3333, 0.0655], ["N", 0.8333, 0.6667, 0.0655], ["N", 0.8333, 0.1667, 0.0655], ["Ga", 0.0, 0.5, 0.1051], ["Ga", 0.1667, 0.8333, 0.1051], ["Ga", 0.0, 0.0, 0.1051], ["Ga", 0.1667, 0.3333, 0.1051], ["Ga", 0.3333, 0.6667, 0.1051], ["Ga", 0.3333, 0.1667, 0.1051], ["Ga", 0.5, 0.5, 0.1051], ["Ga", 0.6667, 0.8333, 0.1051], ["Ga", 0.5, 0.0, 0.1051], ["Ga", 0.6667, 0.3333, 0.1051], ["Ga", 0.8333, 0.6667, 0.1051], ["Ga", 0.8333, 0.1667, 0.1051], ["N", 0.1667, 0.6667, 0.118], ["N", 0.3333, 1.0, 0.118], ["N", 0.1667, 0.1667, 0.118], ["N", 0.3333, 0.5, 0.118], ["N", 0.5, 0.8333, 0.118], ["N", 0.5, 0.3333, 0.118], ["N", 0.6667, 0.6667, 0.118], ["N", 0.8333, 1.0, 0.118], ["N", 0.6667, 0.1667, 0.118], ["N", 0.8333, 0.5, 0.118], ["N", 0.0, 0.8333, 0.118], ["N", 1.0, 0.3333, 0.118], ["Ga", 0.1667, 0.6667, 0.1576], ["Ga", 0.3333, 1.0, 0.1576], ["Ga", 0.1667, 0.1667, 0.1576], ["Ga", 0.3333, 0.5, 0.1576], ["Ga", 0.5, 0.8333, 0.1576], ["Ga", 0.5, 0.3333, 0.1576], ["Ga", 0.6667, 0.6667, 0.1576], ["Ga", 0.8333, 1.0, 0.1576], ["Ga", 0.6667, 0.1667, 0.1576], ["Ga", 0.8333, 0.5, 0.1576], ["Ga", 0.0, 0.8333, 0.1576], ["Ga", 1.0, 0.3333, 0.1576], ["N", 0.0, 0.5, 0.1705], ["N", 0.1667, 0.8333, 0.1705], ["N", 0.0, 0.0, 0.1705], ["N", 0.1667, 0.3333, 0.1705], ["N", 0.3333, 0.6667, 0.1705], ["N", 0.3333, 0.1667, 0.1705], ["N", 0.5, 0.5, 0.1705], ["N", 0.6667, 0.8333, 0.1705], ["N", 0.5, 0.0, 0.1705], ["N", 0.6667, 0.3333, 0.1705], ["N", 0.8333, 0.6667, 0.1705], ["N", 0.8333, 0.1667, 0.1705], ["Ga", 0.0, 0.5, 0.2101], ["Ga", 0.1667, 0.8333, 0.2101], ["Ga", 0.0, 0.0, 0.2101], ["Ga", 0.1667, 0.3333, 0.2101], ["Ga", 0.3333, 0.6667, 0.2101], ["Ga", 0.3333, 0.1667, 0.2101], ["Ga", 0.5, 0.5, 0.2101], ["Ga", 0.6667, 0.8333, 0.2101], ["Ga", 0.5, 0.0, 0.2101], ["Ga", 0.6667, 0.3333, 0.2101], ["Ga", 0.8333, 0.6667, 0.2101], ["Ga", 0.8333, 0.1667, 0.2101], ["N", 0.1667, 0.6667, 0.2231], ["N", 0.3333, 1.0, 0.2231], ["N", 0.1667, 0.1667, 0.2231], ["N", 0.3333, 0.5, 0.2231], ["N", 0.5, 0.8333, 0.2231], ["N", 0.5, 0.3333, 0.2231], ["N", 0.6667, 0.6667, 0.2231], ["N", 0.8333, 1.0, 0.2231], ["N", 0.6667, 0.1667, 0.2231], ["N", 0.8333, 0.5, 0.2231], ["N", 0.0, 0.8333, 0.2231], ["N", 1.0, 0.3333, 0.2231], ["H", 0.3333, 1.0, 0.2437], ["H", 0.1667, 0.1667, 0.2437], ["H", 0.3333, 0.5, 0.2437], ["H", 0.5, 0.8333, 0.2437], ["H", 0.6667, 0.6667, 0.2437], ["H", 0.6667, 0.1667, 0.2437], ["H", 0.8333, 0.5, 0.2437], ["H", 0.0, 0.8333, 0.2437], ["H", 1.0, 0.3333, 0.2437], ["O", 0.0238, 0.8773, 0.9195], ["Sr", 0.8999, 0.0855, 0.6244], ["O", 0.2996, 0.8535, 0.9063], ["Sr", 0.4567, 0.7323, 0.9252], ["O", 0.307, 0.1667, 0.6054], ["O", 0.521, 0.1524, 0.9047], ["O", 0.3578, 0.5163, 0.6737], ["Nb", 0.1473, 0.437, 0.7451], ["O", 0.5164, 0.4837, 0.6069], ["Sr", 0.0855, 0.7053, 0.9389], ["O", 0.7979, 0.9016, 0.6648], ["O", 0.0754, 0.0936, 0.8033], ["O", 0.0244, 0.0758, 0.7072], ["O", 0.0878, 0.2903, 0.6025], ["Sr", 0.5401, 0.2611, 0.6242], ["O", 0.6918, 0.3317, 0.8315], ["O", 0.9766, 0.2951, 0.8142], ["O", 0.7081, 0.4855, 0.9232], ["Sr", 0.2299, 0.3787, 0.8022], ["Sr", 0.2477, 0.2752, 0.6954], ["O", 0.0805, 0.1637, 0.9695], ["O", 0.9509, 0.8235, 0.8568], ["O", 0.9211, 0.0288, 0.89], ["Nb", 0.1837, 0.014, 0.6295], ["O", 0.1916, 0.8684, 0.607], ["O", 0.428, 0.5902, 0.8819], ["Nb", 0.4413, 0.9852, 0.8848], ["O", 0.0198, 0.9837, 0.6052], ["Sr", 0.3995, 0.9982, 0.6978], ["Sr", 0.7278, 0.278, 0.94], ["O", 0.0412, 0.8465, 0.6558], ["O", 0.5034, 0.173, 0.9754], ["O", 0.4565, 0.2687, 0.71], ["O", 0.8174, 0.1491, 0.9607], ["O", 0.0355, 0.2471, 0.7625], ["O", 0.8871, 0.3276, 0.9004], ["Sr", 0.7153, 0.6731, 0.6297], ["Sr", 0.8559, 0.1941, 0.7225], ["Nb", 0.6488, 0.887, 0.7617], ["O", 0.3013, 0.4028, 0.7466], ["O", 0.6508, 0.7974, 0.9613], ["Sr", 0.9974, 0.65, 0.7173], ["O", 0.4118, 0.7856, 0.6803], ["Nb", 0.635, 0.3585, 0.6949], ["O", 0.1076, 0.1074, 0.6545], ["O", 0.2558, 0.6406, 0.7268], ["O", 0.0286, 0.738, 0.7781], ["Sr", 0.86, 0.9745, 0.9399], ["Sr", 0.5415, 0.4626, 0.7529], ["O", 0.7327, 0.4933, 0.7205], ["Sr", 0.8836, 0.7793, 0.8076], ["Sr", 0.9508, 0.2279, 0.8632], ["O", 0.2034, 0.9081, 0.9655], ["Nb", 0.966, 0.9336, 0.68], ["O", 0.6717, 0.8515, 0.6084], ["O", 0.5698, 0.9256, 0.8857], ["O", 0.4341, 0.3396, 0.8035], ["O", 0.1098, 0.6011, 0.6729], ["Sr", 0.4663, 0.858, 0.6287], ["O", 0.5042, 0.8719, 0.7838], ["O", 0.6506, 0.9546, 0.727], ["Nb", 0.9181, 0.1228, 0.7963], ["O", 0.8483, 0.6957, 0.9635], ["Sr", 0.2608, 0.7846, 0.7658], ["O", 0.2701, 0.3258, 0.9121], ["Sr", 0.2941, 0.099, 0.9335], ["O", 0.5376, 0.0616, 0.6037], ["O", 0.2101, 0.8985, 0.7282], ["O", 0.8295, 0.3347, 0.5905], ["Sr", 0.0525, 0.6448, 0.6276], ["O", 0.7997, 0.0251, 0.8277], ["Nb", 0.6105, 0.4396, 0.8205], ["O", 0.5923, 0.7064, 0.749], ["O", 0.8634, 0.6349, 0.6031], ["O", 0.6695, 0.6115, 0.8366], ["O", 0.9645, 0.4334, 0.7416], ["O", 0.6425, 0.4405, 0.6616], ["Sr", 0.7032, 0.3741, 0.8811], ["O", 0.5236, 0.5008, 0.9623], ["Sr", 0.6158, 0.7583, 0.6998], ["Sr", 0.068, 0.3538, 0.9383], ["O", 0.3411, 0.0612, 0.6525], ["O", 0.2753, 0.626, 0.9583], ["O", 0.2091, 0.3285, 0.8528], ["O", 0.7569, 0.1071, 0.7754], ["O", 0.1803, 0.5397, 0.7785], ["Sr", 0.2825, 0.134, 0.8349], ["O", 0.8928, 0.7975, 0.707], ["O", 0.4159, 0.0134, 0.848], ["O", 0.1246, 0.3967, 0.7052], ["O", 0.9586, 0.4703, 0.9612], ["O", 0.2191, 0.0711, 0.881], ["Sr", 0.6836, 0.7981, 0.8663], ["O", 0.8294, 0.9188, 0.7753], ["O", 0.717, 0.514, 0.7895], ["O", 0.4786, 0.3549, 0.862], ["Nb", 0.6857, 0.6173, 0.9418], ["Sr", 0.2975, 0.4359, 0.6253], ["Sr", 0.9283, 0.4767, 0.787], ["O", 0.2965, 0.6445, 0.6081], ["Nb", 0.3505, 0.4003, 0.879], ["O", 0.6883, 0.73, 0.9134], ["Sr", 0.6102, 0.0698, 0.8161], ["Nb", 0.0304, 0.9447, 0.8854], ["O", 0.68, 0.218, 0.6926], ["Sr", 0.049, 0.9584, 0.7484], ["Nb", 0.2587, 0.6008, 0.6892]]}, "definitions": "The barrier for holes is the channel's valence edge less the insulator's, and that for electrons is the insulator's conduction edge less the channel's. By our own rule, the glass's valence edge passes over one filled level for every 20 anions, which in oxides usually puts it 0.2 to 0.7 eV under the highest, and with nitrogen can put it further. Its conduction edge passes over up to as many empty levels that are spread over fewer than ten atoms.", "run_times": ["r²SCAN and HSE06 on the channel's crystal (4 atoms): 11 s on 16 vCPUs (Intel Xeon).", "melt, quench and vibrations of the glass with PET-MAD, 6 runs (98 atoms): 1,514 to 1,613 s each on 4 vCPUs (AMD EPYC).", "r²SCAN relaxation of the glass in the DFT code, 6 runs (98 atoms): 319 to 792 s each on 16 vCPUs (AMD EPYC, Intel Xeon).", "levels of the glass in the DFT code, once with HSE06 and twice with dielectric-dependent PBE0, 6 runs (98 atoms): 214 to 408 s each on 16 vCPUs (AMD EPYC, Intel Xeon).", "melt and quench of the insulator on the channel with PET-MAD, 10 runs (275 atoms): 830 to 1,552 s each on 16 vCPUs (AMD EPYC, Intel Xeon).", "r²SCAN relaxation of the stack in the DFT code, 10 runs (365 atoms): 424 to 785 s each on 16 vCPUs (AMD EPYC, Intel Xeon)."]}